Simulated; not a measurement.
{"formula": "ZnPtIrO6", "space_group": "P-31c", "property": "Mössbauer parameters", "of": {"nucleus": "193Ir"}, "method": {"name": "r²SCAN", "program": "dft", "known_error": "These runs use the DFT code's usual PAW data, as the ground state did."}, "notes": ["The hyperfine field rests on the calculated magnetic order, leaves out its orbital and dipolar parts, which can be as large, and isn't given as a value. It has hardly been tested at this nucleus, and may be several times off.", "Spin–orbit coupling is left out, which can move the gradients at and beside Pt and Ir. In our tests it moved some heavy elements' by next to nothing, and Bi's in Bi₂Se₃ by over half.", "The gradients are those of the magnetic state, whose order, uneven filling of the orbitals or slight distortion can give a site a gradient or an asymmetry that the structure's symmetry forbids.", "The gradient at Ir depends on how its open d shell is filled, which spin–orbit coupling, left out here, can change. In our tests on four salts of Fe with nearly degenerate d orbitals, the splittings were mostly 1.6 to 3 times too large.", "The remaining notes are on the crystal's structure and ground state.", "The ground state's band edges weren't searched for again with spin–orbit coupling, so its gap with that may be too wide. The ground state's two gaps alone don't show whether spin–orbit coupling has inverted the bands.", "With spin–orbit coupling a gap in r²SCAN is usually too narrow, unless the bands are inverted, so it needn't be nearer the real one than the gap without.", "The magnetic orders were compared without spin–orbit coupling, which is strong on Ir, and can change which is lowest.", "r²SCAN can choose the wrong magnetic order, or give one to a crystal that really has none."], "caution": "The crystal's structure or ground state is in some doubt; see the notes after the results.", "values": {"sites": {"Ir": {"isomer_shift_mm_per_s": 0.56, "quadrupole_splitting_mm_per_s": 1.05, "Vzz_1e21_V_per_m2": 6.78, "asymmetry": 0.04, "Vzz_axis": "at 55° to its shortest bond (to O)", "contact_hyperfine_field_T": null}}}, "structure": {"cell": {"a": 5.116, "c": 8.757}, "sites": [["Zn", "2b", 0, 0, 0], ["Pt", "2c", "1/3", "2/3", 0.25], ["Ir", "2d", "2/3", "1/3", 0.25], ["O", "12i", 0.0088, 0.3548, 0.6299]], "relaxed_in": "r²SCAN", "starting_structure": "a calculated one from the Alexandria database"}, "ground_state": {"method": "r²SCAN", "program": "dft", "energy_above_hull_meV_per_atom": 95, "magnetic_order": "antiferromagnetic", "kind_of_order_is_decided_in_this_method": null}, "notes_on_the_results": {"notes": ["The parameters are for atoms at rest. Velocities are for the γ ray of 73 keV. The splitting has the sign of eQVzz, for the ground level's tabulated quadrupole moment Q of +751 mb (Stone, IAEA, INDC(NDS)-0833, 2021).", "At Ir the calculation gives a contact hyperfine field of size 67.9 T.", "By Löwdin's projections in the DFT code, Ir's d orbitals hold 6.64 electrons, and dxy + dx²−y² − (dxz + dyz)/2 − dz² is −0.03, with z along the axis of Vzz. These counts move charge from anions to cations, so they compare only between sites with like neighbours, and to about 0.03 electron. A positive imbalance makes Vzz more positive, but uneven p orbitals, which aren't counted, often outweigh it.", "The isomer shift is against Ir metal, from the density at the nucleus by a straight line that is fitted to the measured shifts of 7 sites. So few sites make the known error itself unsure, and five of them are complex ions, which we calculated in salts of our own choice.", "The remaining notes are on the crystal's structure and ground state.", "The magnetic order is undecided, since the states that were compared may fill their orbitals differently.", "In its magnetic order, a distortion strains the crystal by up to 0.3%, which is averaged out in the structure that is given.", "Without a U, the gap in r²SCAN of a compound with moments on an open d shell can be several times too narrow.", "We don't give a verdict on whether the magnetic order is decided, which is in doubt."]}, "run_times": {"this_property": ["r²SCAN single point with electric field gradients (36 atoms, 300 k-points, spin-polarised): 2.1 min on 16 vCPUs (Intel Xeon).", "r²SCAN single point (36 atoms, 300 k-points, spin-polarised): 3.3 min on 16 vCPUs (AMD EPYC).", "Together these used 87 vCPU-minutes."]}}